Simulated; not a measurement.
{"formula": "LiCeCuCl6", "space_group": "P-1", "property": "magnetic ground state among collinear orders", "method": {"name": "r²SCAN", "program": "dft", "known_error": "On compounds of Ce, Yb and the actinides in our tests, it told rightly whether a magnet has a net moment or is an antiferromagnet in 29 of 41, and gave moments to 30 of 43 that have no magnetic order. Its competing phases and elements may have used any of our builds. Put on one zero, their energies agreed within 0.13 meV per atom in nine of ten, but about one magnetic run in fifty ended in another state."}, "notes": ["The moments are spins alone, and a site's is that within a sphere whose radius is about 0.4 of its atom's shortest bond.", "A label such as Cl4 counts that element's sites, in the structure's order.", "The polarisation is averaged over about 0.1 eV.", "r²SCAN leaves the 4f electron of trivalent Ce at the Fermi level, which can make an insulator a metal. A partly filled 4f shell has several states in r²SCAN, and a calculation can end in one that is up to 0.1 eV per atom above the lowest. r²SCAN binds monovalent Cu in halides too weakly against divalent Cu and the metal, by 0.3 to 0.5 eV for each Cu atom in our tests against measurement. So it makes the real CuCl, CuBr and CuI unstable, and halides with less Cu too stable.", "Without a U, r²SCAN can turn an insulating oxide or halide with moments into a metal.", "r²SCAN can give a metal moments that are too large, or that the real one lacks, and can choose the wrong order.", "The moment on Ce is the spin alone, without the orbital moment, which opposes the spin and is usually larger."], "caution": "Some of these results are doubtful; see the notes after them.", "values": {"magnetic_order": "ferrimagnetic", "kind_of_order_is_decided_in_this_method": false, "net_moment_μB_per_formula_unit": 0.0, "site_moments_μB": {"Ce": 0.71, "Cu": -0.45, "Cl4": -0.06, "Cl2": -0.06, "Cl5": -0.06, "Cl6": -0.06}, "spin_polarisation_at_fermi_level_percent": 100, "whole_band_gap_of_the_insulating_spin_eV": 2.55, "list_of_orders": [{"order": "the ground state's order (spins opposed in none of the Cu–Cu pairs at 6.42 Å, none at 7.01 Å and all of the Ce–Cu pairs at 3.70 Å)", "energy_meV_per_magnetic_atom": 0}, {"order": "spins opposed in none of the Cu–Cu pairs at 6.42 Å, half at 7.01 Å and all of the Ce–Cu pairs at 3.70 Å (0.4 μB on Ce and 0.2 μB on Cu)", "energy_meV_per_magnetic_atom": 0.3}, {"order": "spins opposed in none of the Cu–Cu pairs at 6.42 Å, all at 7.01 Å and all of the Ce–Cu pairs at 3.70 Å (0.4 μB on Ce and 0.2 μB on Cu)", "energy_meV_per_magnetic_atom": 0.5}]}, "structure": {"cell": {"a": 6.443, "b": 6.453, "c": 11.887, "alpha": 91.02, "beta": 91.09, "gamma": 117.11}, "sites": [["Li", "1a", 0, 0, 0], ["Li", "1b", 0, 0, 0.5], ["Ce", "2i", 0.3188, 0.6786, 0.2493], ["Cu", "2i", 0.3411, 0.6672, 0.7481], ["Cl", "2i", 0.0122, 0.3173, 0.8872], ["Cl", "2i", 0.0335, 0.6624, 0.6354], ["Cl", "2i", 0.3186, 0.0123, 0.3862], ["Cl", "2i", 0.3353, 0.3621, 0.6307], ["Cl", "2i", 0.3361, 0.9668, 0.863], ["Cl", "2i", 0.3622, 0.3339, 0.1308]], "relaxed_in": "r²SCAN", "starting_structure": "a calculated one from the Alexandria database"}, "ground_state": {"method": "r²SCAN", "program": "dft", "energy_above_hull_meV_per_atom": 77}, "notes_on_the_results": {"notes": ["Another order lies about as low in the rougher runs, and the net moment is small, so the kind of order isn't decided.", "By their coarse meshes of k-points, the list's energies can be several meV off.", "The crystal's structure is within 0.1 Å of space group C2/c.", "The crystal's relaxation began in space group P-31c with 18 atoms in the primitive cell, and didn't keep that symmetry.", "Spins are opposed in all of the Ce–Cu pairs at 3.77 Å and in all at 3.80 Å.", "This is the lowest state found from 14 collinear starts. The list's distances and energies, per Ce or Cu atom, are from rougher runs with fewer k-points, on the structure to which parallel spins first relaxed. Some spins of a parallel start turned over by themselves, so there is no relaxed parallel state to compare with. The list leaves out further states, from +3.5 up.", "The state that parallel spins led to gains 52 meV per Ce or Cu atom by a distortion that changes the crystal's symmetry, to which an opposed order led. Much of that gain may come from another filling of the f orbitals, and not from the atoms' moves.", "The ground state's Fermi level lies less than 0.1 eV above a gap of about 0.9 eV, with 2 electrons between them for every 18 atoms, and about 0.1 eV below a gap of about 0.8 eV, with 2 holes between them for every 18 atoms. It is a half-metal, with its gap in the spin of the negative moments."]}}